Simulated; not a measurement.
{"formula": "FrCm2Cl8", "space_group": "Cmmm", "property": "relaxed structure and formation energy", "method": {"name": "r²SCAN+rVV10", "program": "dft", "known_error": "On compounds of Pa to Cm in our tests, with or without rVV10, it missed over 50 measured formation enthalpies by 0.07 to 0.08 eV per atom and 147 volumes by 2.2% on average."}, "notes": ["DFT took every step of the relaxation. No distortion of lower symmetry was looked for, except any that an order of spins or orbitals brings, so the crystal may be unstable against one.", "The values with spin–orbit coupling rest on a further run, with no atom moved and the spins started along c. All the others leave it out. With Pa to Cm we haven't tested the coupling's effect on the formation energy against measurement, and it can differ much between functionals and between programs.", "The hull is built from a list of measured and predicted phases of these elements, in the same method. Most of those were relaxed by a learned potential and then loosely by DFT, which in a few left the potential's cell as it was.", "The density takes Cm's mass number as 247.", "The states at the Fermi level are averaged over about 0.1 eV.", "A label such as Cl1 counts that element's sites, in the structure's order.", "Nearly all the compounds of Cm and Fr from which the hull is built are copies of like elements' compounds, so a missing competing phase is likelier than usual.", "Francium and curium have no stable isotopes, so this crystal is radioactive.", "Without a U, r²SCAN+rVV10 can turn an insulating oxide or halide with moments into a metal."], "caution": "Some of these results are doubtful; see the notes after them.", "structure": {"cell": {"a": 8.493, "b": 13.748, "c": 5.323}, "sites": [["Fr", "2a", 0, 0, 0], ["Cm", "4j", 0, 0.305, 0.5], ["Cl", "4i", 0, 0.2638, 0], ["Cl", "4l", 0, 0.5, 0.2474], ["Cl", "8q", 0.1915, 0.1363, 0.5]], "relaxed_in": "r²SCAN+rVV10", "before_relaxation": {"source": "a guess, made by putting other elements into another crystal's structure, with its cell estimated from like compounds, by learned potentials and a fit to DFT's volumes", "space_group": "C2/m", "cell": {"a": 8.618, "b": 13.106, "c": 5.511, "beta": 98.21}, "sites": [["Fr", "2a", 0, 0, 0], ["Cm", "4h", 0, 0.3221, 0.5], ["Cl", "4g", 0, 0.2691, 0], ["Cl", "4i", 0.4101, 0, 0.2309], ["Cl", "8j", 0.189, 0.1399, 0.5631]]}}, "values": {"formation_energy_eV_per_atom": -2.355, "energy_above_hull_meV_per_atom": 18, "band_gap_eV": 0.0, "states_at_fermi_level_per_eV_per_atom": 0.04, "unenhanced_sommerfeld_coefficient_mJ_per_K2_per_mol_of_atoms": 0.1, "density_g_per_cm3": 5.35, "volume_Å3_per_atom": 28.25, "magnetic_order": "antiferromagnetic", "kind_of_order_is_decided_in_this_method": true, "net_moment_μB_per_formula_unit": 0.0, "formation_energy_with_spin_orbit_eV_per_atom": -2.337, "band_gap_with_spin_orbit_eV": 0.0, "states_at_fermi_level_with_spin_orbit_per_eV_per_atom": 0.04, "dimensions_of_bonding": 3, "is_polar": false, "nearest_neighbours_Å": {"Cl–Cl": 2.63, "Cm–Cl": 2.72, "Fr–Cl": 3.63}, "neighbours": {"Fr": "14 Cl (2 at 3.63, 8 at 3.64 and 4 at 4.45 Å)", "Cm": "8 Cl at 2.72 to 3.00 Å [distorted CmCl₈ triangular dodecahedron]", "Cl1": "2 Cm at 2.72 Å (156° apart) and 1 Fr at 3.63 Å", "Cl2": "2 Cl at 2.63 and 2.69 Å (180° apart), 2 Cm at 3.00 Å and 2 Fr at 4.45 Å", "Cl3": "2 Cm at 2.74 and 2.83 Å (108° apart) and 2 Fr at 3.64 Å"}, "lowest_mixture_of_other_formulas": [{"formula": "FrCm2Cl7", "space_group": "Pnma", "share_of_atoms": 0.682, "formation_energy_eV_per_atom": -2.588, "structure_is_by_analogy": true}, {"formula": "CmCl3", "space_group": "P6_3/m", "share_of_atoms": 0.182, "formation_energy_eV_per_atom": -2.631}, {"formula": "FrCl5", "space_group": "C2/m", "share_of_atoms": 0.136, "formation_energy_eV_per_atom": -0.95, "structure_is_by_analogy": true}], "energy_above_that_mixture_meV_per_atom": 18}, "notes_on_the_results": {"notes": ["The crystal's relaxation began in space group C2/m with 11 atoms in the primitive cell, and ended within 0.03 Å of the higher symmetry of space group Cmmm.", "Through its 8 Cl, Cm shares edges with 3 Cm, and corners with 2 Cm. That count leaves out Fr.", "The formation energy is relative to bcc Fr (a calculated form, as the solid has never been made), antiferromagnetic distorted double hcp Cm and Cl₂ molecules.", "Another structure of this formula, one built by analogy with a form of CsCe₂Cl₈, in space group C2/m, lies 26 meV per atom above the crystal.", "Its Fermi level lies about 1.4 eV below a gap of about 1.9 eV, with 1 hole between them for every 11 atoms.", "r²SCAN+rVV10 can choose the wrong magnetic order in a metal."]}, "run_times": {"relaxation_and_ground_state": ["r²SCAN+rVV10 single point, 7 runs (11 atoms, spin-polarised): from 36 s (40 k-points, light settings) to 76 s (48 k-points, light settings) on 4 vCPUs, summing to 5.8 min.", "r²SCAN+rVV10 single point, 36 runs (spin-polarised): from 13 s (22 atoms, 36 k-points, light settings) to 3.4 min (11 atoms, 288 k-points) on 16 vCPUs, summing to 28 min.", "r²SCAN+rVV10 relaxation, 9 runs (spin-polarised): from 2.6 min (22 atoms, 96 k-points, 4 steps) to 16 min (22 atoms, 150 k-points, 4 steps) on 16 vCPUs, summing to 68 min.", "r²SCAN+rVV10 single point with band energies (11 atoms, 288 k-points, bands at 214 k-points, spin-polarised): 4.7 min on 16 vCPUs (Intel Xeon).", "r²SCAN+rVV10 single point with density of states (11 atoms, 75 k-points, 600-point k-mesh for the density of states, spin-polarised): 73 s on 16 vCPUs (Intel Xeon).", "r²SCAN+rVV10+SOC single point with density of states (11 atoms, 75 k-points, 600-point k-mesh for the density of states): 18 min on 16 vCPUs (Intel Xeon).", "Together these used 32 vCPU-hours."]}}